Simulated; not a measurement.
{"subject": "A step of wet etching: the Si–Ge bond of SiH₂(GeH₃)–GeH₃, attacked in water by NH₃, with 3 further water molecules", "context": "The cluster is a free molecule that stands for one site of SiGe, with no lattice to hold it. The etchant is met in ammonia and the SC-1 clean. Clusters and etchants are crossed systematically, so this needn't be a workable etch, and one step's rate isn't a film's etch rate.", "cluster_smiles": "[GeH3][SiH2:1][GeH3:2]", "etchant_smiles": "[NH3:3]", "numbered_atoms": "1 is the centre, 2 leaves it, and 3 or an atom like it attacks. Protons on N, O, S and halogens are free to move, so the names are of the starting forms.", "total_charge": 0, "method": {"search": "A learned potential (OrbMol-v2), with a correction for the solvent that we fitted to DFT, searched at random for the complexes, intermediates and saddles, with protons passing directly or by way of the other molecules. It kept only paths on which the named etchant breaks the named bond, though a water may bind the centre too, and which leave the cluster's other bonds whole. So an attack by another of the molecules, on another bond or on a capping group may be faster. Most of that search ran on a quicker network that we taught to copy the potential, which then refined the lowest. All structures are closed shells, so no path by way of radicals, or of the solid's own electrons and holes, was searched.", "structures_and_vibrations": "B3LYP-D4 in PySCF, in a C-PCM continuum of water with SMD's radii (but at least 2 Å for metals), then converged the lowest candidates, followed each saddle downhill to both its ends by relaxations in short steps, and gave the vibrations, by differences of its forces. Its basis is def2-SVP on H to F, and def2-TZVP on heavier atoms without the main groups' f functions, with diffuse functions on N, chalcogens and halogens. Every structure, vibration and energy here is from DFT or beyond. ", "energies": "Final energies are single points by PySCF, in the def2-TZVPD basis with density fitting, in SMD's continuum of water at 25 °C, with SMD18's radii for Br and I and at least 2 Å for each metal. Elements past Kr have def2's scalar-relativistic core potentials, and there is no other relativity, no spin–orbit coupling and no counterpoise correction. The second continuum is C-PCM, with 1.2 times the van der Waals radii (1.32 Å for H, and at least 2.4 Å for metals) and no surface tensions. The values in a vacuum are on the same structures. There most ions with two or more negative charges don't bind their last electrons, which only the basis holds in. CCSD(T) is a composite estimate of its basis limit in a vacuum, with ωB97M-V's solvation energy added: Hartree–Fock in quadruple zeta, MP2's correlation extrapolated from triple and quadruple zeta (both by PySCF), and Psi4's DLPNO-CCSD(T) less its local MP2 in triple zeta, with its normal cut-offs, but for a tight one on pairs and looser ones on triples. The bases are jun-cc-pV(n+d)Z for H, B to F and Al to Cl, cc-pwCVnZ for the d block, and aug-cc-pwCVnZ less its highest diffuse shell for the heavier p block, with core potentials from Cu on. The d block's outer cores and the heavier p block's d shells are correlated, and other cores are frozen. On 14 small reactions of ours, the local approximation was 0.014 eV (0.6% of their mean size) from canonical CCSD(T) on average, and at most 0.04 eV (3%), and bound every complex a little too weakly. ωB97M-V was repeated in def2-QZVPPD, as a check of the basis. Psi4 repeated ωB97M-V as a second code, with PCMSolver's IEF-PCM on the same spheres, in the median of five tilings. It began from PySCF's orbitals in a small basis, and took from PySCF SMD's surface tensions and any core potentials' integrals.", "charges_and_bond_orders": "Charges, Wiberg's bond orders (both in intrinsic atomic orbitals) and frontier levels are ωB97M-V's in SMD. Atoms are numbered by their lines in that point's own structure, and angles are in degrees.", "free_energies": "A free energy adds to each method's energy the zero-point and thermal terms of a rigid rotor and harmonic oscillator, with Grimme's free-rotor entropy for soft modes, at 1 mol/L. Each state is the lowest arrangement that was found for it, with no symmetry number or entropy of conformers, so values are for one bond. Changes of conformer and of hydrogen bonds, the moves of protons away from an intermediate's centre or within the reactants' and products' complexes, and a metal's uptake of water are all taken to be fast.", "barriers_and_rates": "The barrier is the largest rise in free energy along the path, from the separate reactants, their complex, or any intermediate that is reached before that rise's top. B3LYP-D4, with estimated thermal terms, judges which minima off the path are so reached. But where such a minimum seemed deep enough to raise the barrier, and its way in lay within about 30 kJ/mol of that top, ωB97M-V at 25 °C settles it for all methods. Every method's barrier is along the path that is lowest by ωB97M-V, which needn't be its own lowest. Rates are Eyring's, with no tunnelling or recrossing. The continuum is that of pure water at 25 °C at every temperature, which is a rough stand-in for a hot or concentrated bath, and its own entropy is counted in the energy. Bringing molecules together costs a gas's entropy here, so a barrier from the separate reactants probably grows too fast with temperature, by roughly 15 kJ/mol in 100 K, and these rates give no reliable activation energy."}, "known_errors": "These calculations missed their check against measurements, in every method. On 31 measured rates of molecules in water, ωB97M-V's barriers are 13 kJ/mol (17%) off on average, which is over a hundredfold in rate. It orders 49 of 53 clearly different pairs of molecules' rates rightly, but its differences are about as far off as the measured ones are large. Against 19 etch rates of Si, Ge and their compounds, each taken as one site's barrier, it's 27 kJ/mol (30%) off, and orders only 16 of 21 clear pairs rightly, so it doesn't predict selectivities. Its 22 activation energies are 30 kJ/mol (51%) too low on average. No molecule tested an oxidation, fluoride's attack on Si, or any bond of Si or Ge but Si–O, and nothing tested HfO₂, ZrO₂, a low-k film or any III–V compound but AlN. For bonds of Ge, ωB97M-V rightly makes SiGe slower than Si in TMAH, but with a barrier 40 kJ/mol (46%) too high. That of Ge in H₂O₂ is 57 (83%) too high, which wrongly makes it slower than Si there, though it really etches far faster. In our own tests, three new searches in place of the one, with an earlier and less thorough way of following them up, moved 102 barriers by 4 kJ/mol (6%) on average, 13 of them by over 10, and by at most 26. Converging and vibrating the structures again in a triple-zeta basis on every atom moved 21 smaller cases' barriers by 1.2 kJ/mol (1.4%) on average, and by at most 4. The forces leave out the grid's response. Adding it, on a finer grid, moved 34 structures' free energies by 0.3 kJ/mol on average (0.4% of a typical barrier), and by at most 3.", "separate_reactants": {"about": "The zero of every level is the cluster alone at 1 mol/L, and the etchant together with its waters at 1 mol/L, each in the continuum.", "cluster": {"centre": "Si2", "centre's_charge": 0.28, "centre's_neighbours": [{"atoms": "Si2–Ge3", "group": "GeH₃, which leaves", "length_ang": 2.39, "bond_order": 1.0, "charge": 0.23}, {"atoms": "Si2–Ge1", "group": "GeH₃", "length_ang": 2.391, "bond_order": 1.0, "charge": 0.23, "angle_from_the_leaving_atom": 111}, {"atoms": "Si2–H7", "group": "H", "length_ang": 1.488, "bond_order": 0.96, "charge": -0.12, "angle_from_the_leaving_atom": 110}, {"atoms": "Si2–H8", "group": "H", "length_ang": 1.488, "bond_order": 0.96, "charge": -0.12, "angle_from_the_leaving_atom": 109}], "highest_filled_eV": -9.557, "lowest_empty_eV": 1.316}, "etchant_with_its_waters": {"molecules": "NH₃ + 3 H₂O", "highest_filled_eV": -10.594, "imaginary_modes_counted_as_real_per_cm": ["14i"]}}, "mechanism": "direct: no adduct of the new group was found to lie on the path", "lowest_path_found": [{"point": "the reactants' complex", "molecules": "Ge₂SiH₈ + NH₃ + 3 H₂O", "free_energy_at_25_C_kJ_per_mol": {"ωB97M-V": 27.6, "PBE0-D3(BJ)": 24.8, "r²SCAN-D4": 28.4, "LC-ωPBE-D3(BJ)": 26.0, "ωB97M-V in C-PCM": 38.9}, "energy_without_thermal_terms_by_ωB97M-V_kJ_per_mol": -22.8, "centre": "Si2", "centre's_charge": 0.28, "centre's_neighbours": [{"atoms": "Si2–Ge3", "group": "GeH₃, which leaves", "length_ang": 2.389, "bond_order": 1.0, "charge": 0.24}, {"atoms": "Si2–Ge1", "group": "GeH₃", "length_ang": 2.39, "bond_order": 1.0, "charge": 0.23, "angle_from_the_leaving_atom": 111}, {"atoms": "Si2–H11", "group": "H", "length_ang": 1.489, "bond_order": 0.96, "charge": -0.12, "angle_from_the_leaving_atom": 109}, {"atoms": "Si2–H12", "group": "H", "length_ang": 1.486, "bond_order": 0.96, "charge": -0.12, "angle_from_the_leaving_atom": 110}], "imaginary_modes_counted_as_real_per_cm": ["30i"]}, {"point": "held point 1", "what": "No lower saddle was found for this part, in which Si2–N4 forms and Si2–Ge3 breaks. In its place this is the structure relaxed with Si2–Ge3 held apart, from which DFT falls to the bonded side when it's let go.", "force_left_on_that_bond_eV_per_ang": 0.04, "free_energy_at_25_C_kJ_per_mol": {"ωB97M-V": 118.3, "PBE0-D3(BJ)": 122.3, "r²SCAN-D4": 122.7, "LC-ωPBE-D3(BJ)": 134.7, "ωB97M-V in C-PCM": 124.4}, "energy_without_thermal_terms_by_ωB97M-V_kJ_per_mol": 65.3, "centre": "Si2", "centre's_charge": 0.76, "centre's_neighbours": [{"atoms": "Si2–Ge3", "group": "GeH₃, which leaves", "length_ang": 4.709, "bond_order": 0, "charge": -0.42}, {"atoms": "Si2–Ge1", "group": "GeH₃", "length_ang": 2.387, "bond_order": 1.0, "charge": 0.24, "angle_from_the_leaving_atom": 63}, {"atoms": "Si2–N4", "group": "NH₃", "length_ang": 1.848, "bond_order": 0.66, "charge": -0.78, "hydrogen_bonds_accepted": 0, "angle_from_the_leaving_atom": 148}, {"atoms": "Si2–H11", "group": "H", "length_ang": 1.479, "bond_order": 0.96, "charge": -0.12, "angle_from_the_leaving_atom": 107}, {"atoms": "Si2–H12", "group": "H", "length_ang": 1.476, "bond_order": 0.95, "charge": -0.12, "angle_from_the_leaving_atom": 62}]}, {"point": "intermediate 1", "what": "an intermediate with the bond broken and a new group on the centre", "molecules": "GeSiH₈N⁺ + GeH₃⁻ + 3 H₂O", "free_energy_at_25_C_kJ_per_mol": {"ωB97M-V": 110.0, "PBE0-D3(BJ)": 110.9, "r²SCAN-D4": 111.4, "LC-ωPBE-D3(BJ)": 127.7, "ωB97M-V in C-PCM": 115.4}, "energy_without_thermal_terms_by_ωB97M-V_kJ_per_mol": 48.8, "centre": "Si2", "centre's_charge": 0.69, "centre's_neighbours": [{"atoms": "Si2–Ge3", "group": "GeH₃, which leaves", "length_ang": 3.45, "bond_order": 0.09, "charge": -0.26}, {"atoms": "Si2–Ge1", "group": "GeH₃", "length_ang": 2.386, "bond_order": 0.98, "charge": 0.23, "angle_from_the_leaving_atom": 88}, {"atoms": "Si2–N4", "group": "NH₃", "length_ang": 1.92, "bond_order": 0.54, "charge": -0.77, "hydrogen_bonds_accepted": 0, "angle_from_the_leaving_atom": 163}, {"atoms": "Si2–H11", "group": "H", "length_ang": 1.477, "bond_order": 0.94, "charge": -0.12, "angle_from_the_leaving_atom": 92}, {"atoms": "Si2–H12", "group": "H", "length_ang": 1.474, "bond_order": 0.94, "charge": -0.13, "angle_from_the_leaving_atom": 67}]}, {"point": "saddle 1", "what": "Between the two ends of its descents, H18 moves from N4 to Ge3.", "unstable_mode_per_cm": "1312i", "that_mode_mostly_changes": ["N4–H18", "Ge3–H18"], "free_energy_at_25_C_kJ_per_mol": {"ωB97M-V": 124.9, "PBE0-D3(BJ)": 120.8, "r²SCAN-D4": 117.0, "LC-ωPBE-D3(BJ)": 133.8, "ωB97M-V in C-PCM": 130.8}, "energy_without_thermal_terms_by_ωB97M-V_kJ_per_mol": 83.3, "centre": "Si2", "centre's_charge": 0.78, "centre's_neighbours": [{"atoms": "Si2–Ge3", "group": "GeH₃, which leaves", "length_ang": 4.161, "bond_order": 0, "charge": -0.1}, {"atoms": "Si2–Ge1", "group": "GeH₃", "length_ang": 2.387, "bond_order": 0.99, "charge": 0.21, "angle_from_the_leaving_atom": 79}, {"atoms": "Si2–N4", "group": "NH₃", "length_ang": 1.784, "bond_order": 0.74, "charge": -0.89, "hydrogen_bonds_accepted": 0, "angle_from_the_leaving_atom": 47}, {"atoms": "Si2–H11", "group": "H", "length_ang": 1.483, "bond_order": 0.94, "charge": -0.14, "angle_from_the_leaving_atom": 84}, {"atoms": "Si2–H12", "group": "H", "length_ang": 1.483, "bond_order": 0.94, "charge": -0.13, "angle_from_the_leaving_atom": 157}], "other_changing_bonds": [{"atoms": "Ge3–H18", "length_ang": 1.87, "bond_order": 0.54}, {"atoms": "N4–H18", "length_ang": 1.343, "bond_order": 0.39}]}, {"point": "the products' complex", "molecules": "GeSiH₉NO + GeH₄ + 2 H₂O", "free_energy_at_25_C_kJ_per_mol": {"ωB97M-V": -10.1, "PBE0-D3(BJ)": 6.8, "r²SCAN-D4": 0.8, "LC-ωPBE-D3(BJ)": -5.7, "ωB97M-V in C-PCM": -1.8}, "energy_without_thermal_terms_by_ωB97M-V_kJ_per_mol": -66.0, "centre": "Si2", "centre's_charge": 0.87, "centre's_neighbours": [{"atoms": "Si2–Ge3", "group": "GeH₄, which leaves", "length_ang": 4.252, "bond_order": 0, "charge": 0.39}, {"atoms": "Si2–Ge1", "group": "GeH₃", "length_ang": 2.401, "bond_order": 0.94, "charge": 0.15}, {"atoms": "Si2–N4", "group": "NH₃", "length_ang": 2.189, "bond_order": 0.34, "charge": -0.77, "hydrogen_bonds_accepted": 0}, {"atoms": "Si2–O5", "group": "OH", "length_ang": 1.767, "bond_order": 0.55, "charge": -0.91, "hydrogen_bonds_accepted": 1}, {"atoms": "Si2–H11", "group": "H", "length_ang": 1.486, "bond_order": 0.91, "charge": -0.18}, {"atoms": "Si2–H12", "group": "H", "length_ang": 1.48, "bond_order": 0.91, "charge": -0.18}]}], "barrier": {"at_25_C_kJ_per_mol": {"ωB97M-V": 124.9, "PBE0-D3(BJ)": 122.3, "r²SCAN-D4": 122.7, "LC-ωPBE-D3(BJ)": 134.7, "ωB97M-V in C-PCM": 130.8}, "range_over_the_methods_kJ_per_mol": 12.4, "that_range_as_percent_of_ωB97M-V's_barrier": 10, "by_ωB97M-V_it_runs": "from the separate reactants to saddle 1", "its_parts_by_ωB97M-V_kJ_per_mol": {"energy_in_a_vacuum": 90.4, "the_continuum": -7.0, "zero_point_energy": -9.6, "thermal_enthalpy": 0.8, "minus_T_times_entropy": 50.3}, "the_same_rise_by_the_structures'_B3LYP-D4_kJ_per_mol": 121.3, "the_same_rise_in_repeats_kJ_per_mol": {"ωB97M-V/def2-QZVPPD": 126.4, "ωB97M-V by Psi4": 124.9}}, "rates": [{"celsius": 25, "barrier_by_ωB97M-V_kJ_per_mol": 124.9, "log10_of_the_rate_per_second_with_1_mol_per_L_of_etchant": {"ωB97M-V": -9.1, "PBE0-D3(BJ)": -8.6, "r²SCAN-D4": -8.7, "LC-ωPBE-D3(BJ)": -10.8, "ωB97M-V in C-PCM": -10.1}, "log10_of_the_dilute_rate_constant_from_the_separate_reactants_by_ωB97M-V_L_per_mol_s": -9.1}, {"celsius": 80, "barrier_by_ωB97M-V_kJ_per_mol": 134.5, "log10_of_the_rate_per_second_with_1_mol_per_L_of_etchant": {"ωB97M-V": -7.0, "PBE0-D3(BJ)": -6.6, "r²SCAN-D4": -6.7, "LC-ωPBE-D3(BJ)": -8.4, "ωB97M-V in C-PCM": -7.9}}], "net_reaction": {"about": "That bond's reaction with the neutral reagent, between separate molecules in the continuum with no explicit water, each at 1 mol/L but for water, which is pure. Against eight measured equilibria, ωB97M-V's net reactions are 28 kJ/mol (109%) too favourable for the four in which HF replaces a borate's OH, and 6 (47%) off on average for the rest.", "smiles": "N + [GeH3][SiH2][GeH3] >> N[SiH2][GeH3] + [GeH4]", "free_energy_at_25_C_kJ_per_mol": {"ωB97M-V": -20.3, "PBE0-D3(BJ)": -7.1, "r²SCAN-D4": -14.9, "LC-ωPBE-D3(BJ)": -14.1, "CCSD(T)": -15.9, "ωB97M-V in C-PCM": -20.1}, "energy_without_thermal_terms_by_ωB97M-V_kJ_per_mol": -11.3}, "other_saddles_or_held_points": {"about": "These are the structures' own B3LYP-D4 energies, with no thermal terms, above the reactants' complex. None is on the paths above.", "list": [{"between": ["the reactants' complex", "an adduct"], "is_a_saddle": true, "energy_kJ_per_mol": 45.4, "changing_bonds_ang": ["Si–O 2.37", "N–H 1.13", "O–H 1.45"]}, {"between": ["an adduct", "a side reaction's product"], "is_a_saddle": true, "energy_kJ_per_mol": 50.6, "changing_bonds_ang": ["Si–Ge 2.97"]}, {"between": ["an intermediate with the bond broken and a new group on the centre", "an intermediate with the bond broken and a new group on the centre"], "is_a_saddle": true, "energy_kJ_per_mol": 86.7, "changing_bonds_ang": ["O–H 1.25", "O–H 1.18"]}, {"between": ["intermediate 1", "an intermediate with the bond broken and a new group on the centre"], "is_a_saddle": false, "energy_kJ_per_mol": 88.8, "changing_bonds_ang": ["Si–O 3.37"]}, {"between": ["the products' complex", "an intermediate with the bond broken and a new group on the centre"], "is_a_saddle": true, "energy_kJ_per_mol": 89.0, "changing_bonds_ang": ["Ge–H 1.96", "O–H 1.39", "O–H 1.08", "O–H 1.15"]}, {"between": ["the reactants' complex", "an adduct"], "is_a_saddle": true, "energy_kJ_per_mol": 109.5, "changing_bonds_ang": ["Si–Ge 2.58", "Si–N 1.93"]}]}, "starts_in_the_search": 9278, "series": ["Si–GeH₃, with H or GeH₃ on the centre, in which what changes is the number of GeH₃ groups on the centre", "Si(GeH₃)–GeH₃, with H or OH on the centre, in which what changes is the number of OH groups on the centre", "Si(GeH₃)–GeH₃, with H or F on the centre, in which what changes is the number of F groups on the centre", "MH₂ with two M′H₃ groups, one of which leaves, in which what changes is the elements M and M′", "SiH₂(GeH₃)–GeH₃ with each etchant"], "structures_ang": {"the separate cluster": ["Ge -1.961 -0.333 0.190", "Si 0.163 0.576 0.803", "Ge 1.845 -0.081 -0.761", "H -2.370 0.162 -1.212", "H -1.897 -1.874 0.157", "H -3.062 0.081 1.189", "H 0.534 0.108 2.167", "H 0.075 2.062 0.844", "H 1.973 -1.617 -0.805", "H 3.225 0.506 -0.394", "H 1.476 0.410 -2.177"], "the reactants' complex": ["Ge -1.026 1.789 -1.755", "Si -1.102 -0.562 -1.327", "Ge 0.731 -1.687 -2.367", "N -1.277 1.354 2.183", "O 2.308 -0.934 1.179", "O 1.315 1.585 1.363", "O 0.350 -2.647 2.093", "H -2.049 2.554 -0.888", "H 0.377 2.359 -1.461", "H -1.346 2.068 -3.239", "H -2.380 -1.110 -1.859", "H -1.079 -0.817 0.136", "H 0.640 -1.563 -3.902", "H 2.072 -1.065 -1.922", "H 0.753 -3.186 -2.002", "H -1.532 0.369 2.285", "H -1.914 1.751 1.488", "H -1.489 1.810 3.073", "H 2.482 -1.094 0.238", "H 1.952 -0.007 1.217", "H 1.273 1.981 0.479", "H 0.350 1.516 1.661", "H -0.447 -2.437 1.585", "H 1.035 -2.028 1.741"], "held point 1": ["Ge -1.186 0.007 -1.810", "Si -1.510 -1.171 0.241", "Ge -0.939 3.497 0.484", "N -0.737 -2.840 0.060", "O 1.314 1.375 1.894", "O 1.979 -2.573 -0.234", "O 2.605 0.057 -0.116", "H -2.132 1.217 -1.834", "H -1.541 -0.952 -2.963", "H 0.271 0.470 -1.951", "H -2.931 -1.461 0.531", "H -0.834 -0.609 1.426", "H -2.522 3.281 0.368", "H -0.765 3.957 -1.040", "H -1.059 4.990 1.055", "H -0.916 -3.445 0.874", "H -1.084 -3.353 -0.762", "H 0.320 -2.771 -0.044", "H 1.925 1.968 2.359", "H 0.632 1.987 1.494", "H 2.482 -3.019 0.464", "H 2.221 -1.610 -0.159", "H 2.131 0.546 0.605", "H 2.276 0.452 -0.938"], "intermediate 1": ["Ge 1.327 0.442 -1.552", "Si -0.896 -0.346 -1.190", "Ge 0.451 -3.253 0.088", "N -1.851 1.309 -1.372", "O 1.626 -0.992 2.373", "O -0.546 2.769 0.694", "O -0.365 0.883 2.659", "H 2.009 -0.421 -2.630", "H 2.141 0.342 -0.251", "H 1.317 1.913 -2.020", "H -1.570 -1.081 -2.280", "H -1.362 -0.634 0.178", "H 1.030 -4.180 -1.082", "H -1.031 -3.852 -0.004", "H 0.087 -2.050 -0.975", "H -1.730 1.750 -2.292", "H -2.862 1.207 -1.223", "H -1.490 1.979 -0.655", "H 2.340 -0.579 1.862", "H 1.323 -1.737 1.794", "H -0.427 2.096 1.411", "H 0.350 2.959 0.376", "H -0.222 1.268 3.537", "H 0.353 0.208 2.555"], "saddle 1": ["Ge 0.265 1.222 1.957", "Si 2.074 0.046 0.935", "Ge 0.295 1.812 -2.387", "N 1.514 -0.588 -0.636", "O -1.007 -2.039 -0.261", "O -2.581 0.184 -0.516", "O -0.323 -2.728 2.335", "H -0.259 2.327 1.021", "H 0.766 1.875 3.260", "H -0.897 0.273 2.302", "H 3.196 0.961 0.618", "H 2.576 -1.052 1.797", "H 0.343 1.819 -3.963", "H -1.265 2.006 -2.184", "H 0.765 3.286 -2.088", "H 0.702 -1.226 -0.569", "H 2.240 -1.052 -1.193", "H 1.047 0.410 -1.404", "H -1.343 -2.741 -0.838", "H -1.626 -1.276 -0.376", "H -3.430 0.037 -0.961", "H -2.108 0.815 -1.092", "H -0.598 -2.482 1.421", "H -0.344 -1.890 2.821"], "the products' complex": ["Ge 0.924 1.858 -0.997", "Si 0.767 0.907 1.202", "Ge -0.044 -2.288 -1.485", "N 2.632 -0.153 0.765", "O -0.773 1.638 1.665", "O -2.815 0.881 0.069", "O -3.283 -1.744 0.783", "H -0.460 1.946 -1.683", "H 1.459 3.312 -0.927", "H 1.863 1.094 -1.960", "H 1.597 1.519 2.270", "H 0.249 -0.470 1.361", "H -0.491 -3.182 -2.656", "H -0.438 -2.953 -0.154", "H 1.484 -2.114 -1.531", "H 2.917 -0.704 1.580", "H 2.539 -0.807 -0.018", "H 3.413 0.471 0.543", "H -2.079 1.196 0.660", "H -0.759 2.600 1.780", "H -2.444 0.941 -0.825", "H -0.722 -0.914 -1.594", "H -3.087 -0.816 0.506", "H -2.451 -2.220 0.643"]}, "run_times": ["search by a learned potential (OrbMol-v2) plus a model of solvation (24 atoms): 892 s on 32 vCPUs (Intel Xeon).", "convergence of saddles, with the descents to their ends, by B3LYP-D4 in C-PCM water, in PySCF, 11 runs (24 atoms): 255 to 1,085 s each on 8 vCPUs (AMD EPYC, Intel Xeon).", "relaxation of the lowest candidates by B3LYP-D4 in C-PCM water, in PySCF, 3 runs (24 atoms): 432 to 439 s each on 8 vCPUs (AMD EPYC, Intel Xeon).", "vibrations by B3LYP-D4 in C-PCM water, in PySCF, 5 runs (24 atoms): 547 to 729 s each on 16 vCPUs (AMD EPYC, Intel Xeon).", "search by a learned potential (OrbMol-v2) plus a model of solvation, 2 runs (11 to 13 atoms): 15 to 248 s each on 16 vCPUs (AMD EPYC, Intel Xeon).", "relaxation of the lowest candidates by B3LYP-D4 in C-PCM water, in PySCF, 5 runs (4 to 13 atoms): 19 to 99 s each on 4 vCPUs (AMD EPYC, Intel Xeon).", "vibrations by B3LYP-D4 in C-PCM water, in PySCF, 5 runs (4 to 13 atoms): 12 to 201 s each on 4 vCPUs (AMD EPYC).", "search by a learned potential (OrbMol-v2) plus a model of solvation, 3 runs (4 to 10 atoms): 14 to 176 s each on 4 vCPUs (AMD EPYC, Intel Xeon).", "def2-TZVPD single points in PySCF, in four functionals in SMD water, and in ωB97M-V also in C-PCM and a vacuum, 10 runs (4 to 24 atoms): 14 to 740 s each on 4 vCPUs (AMD EPYC, Intel Xeon).", "ωB97M-V/def2-QZVPPD single point in SMD water, in PySCF, 5 runs (24 atoms): 169 to 240 s each on 16 vCPUs (AMD EPYC, Intel Xeon).", "ωB97M-V/def2-QZVPPD single point in SMD water, in PySCF, 2 runs (11 to 13 atoms): 48 to 50 s each on 4 vCPUs (AMD EPYC, Intel Xeon)."]}